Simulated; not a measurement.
{"formula": "SrMg2S3", "space_group": "P-3m1", "property": "lattice thermal conductivity", "of": {"temperature_K": 300}, "method": {"name": "the phonons' Boltzmann equation with three-phonon, four-phonon and isotope scattering, and wave-like tunnelling between branches, on forces from r²SCAN", "program": "The DFT code, phono3py 4.13 and FourPhonon 1.3, with our own scripts for the force constants", "known_error": "In our test of r²SCAN near 300 K on 44 crystals that are bonded in three dimensions, it lay typically 13% above single crystals' measured values and 50% above polycrystals', and one in ten was off by a factor of 2."}, "notes": ["Sr and Mg are ordered here on sites with like surroundings, over which a real sample may mix them at random. The conductivity is the ordered model's. Scattering by disorder is left out, so the disordered alloy's may be several times lower, above all where it mixes unlike masses.", "The conductivity is a mean over directions, for the perfect lattice as it is at 0 K, whether or not that survives to this temperature.", "The force constants were fitted to the forces in 124 randomly displaced supercells, with Born charges found by perturbation theory with r²SCAN.", "The strongest bonds set the cubic forces' share, which says little of a loosely held atom.", "The carriers' medians are weighted by the heat that each mode carries, and that of the free path needn't be the product of the other two. These medians follow whichever modes still carry the heat, so more scattering can raise them.", "Branches are counted from the lowest at each wavevector.", "The phonons' mesh has 2,023 wavevectors, and a listed mode's share of the heat is that of all its equivalent wavevectors together. The modes nearest Γ also stand for the longer waves that the mesh misses, so their shares, and those of the lowest frequencies, depend on the mesh.", "Tunnelling between branches is in the conductivity, and is left out of the shares of the heat and of the medians.", "An element's sites are numbered in the order in which the structure lists them.", "Wavevectors q are in the reciprocal axes of the conventional cell.", "The remaining notes are on the crystal's structure and ground state.", "The gap in r²SCAN is typically 20 to 30% too narrow, by our tests."], "structure": {"cell": {"a": 3.875, "c": 9.542}, "sites": [["Sr", "1a", 0, 0, 0], ["Mg", "2d", "1/3", "2/3", 0.3461], ["S", "1b", 0, 0, 0.5], ["S", "2d", "1/3", "2/3", 0.8029]], "relaxed_in": "r²SCAN", "starting_structure": "a calculated one from the Open Quantum Materials Database"}, "values": {"conductivity_W_per_m_K": 3.8, "conductivity_by_axis_W_per_m_K": {"a": 4.0, "b": 4.0, "c": 3.3}, "isotopically_pure_conductivity_W_per_m_K": 3.8, "conductivity_in_100_nm_grains_W_per_m_K": 2.9, "conductivity_by_axis_within_one_100_nm_grain_W_per_m_K": {"a": 3.4, "b": 3.4, "c": 2.1}, "frequency_below_which_heat_is_carried_in_100_nm_grains_cm-1": {"50%": 108, "90%": 241}, "percent_of_heat_by_the_lowest_three_branches_in_100_nm_grains": 59, "lattice_thermal_diffusivity_mm2_per_s": 2.0, "isochoric_heat_capacity_MJ_per_m3_K": 1.85, "heat_carriers": {"median_free_path_nm": 9.9, "median_speed_km_per_s": 2.7, "median_lifetime_ps": 4.5, "percent_of_heat_capacity_that_carries_half_the_heat": 2.7}, "frequency_below_which_heat_is_carried_cm-1": {"50%": 91, "90%": 221}, "percent_of_heat_by_frequency_cm-1": {"0 to 50": 29, "50 to 100": 26, "100 to 150": 23, "150 to 200": 10, "200 to 250": 5, "250 to 300": 5, "over 300": 2}, "percent_of_heat_by_branch": {"1": 17, "2": 25, "3": 26, "4": 5, "5": 5, "6": 3, "7 to 18": 19}, "modes_that_carry_the_most_heat": [{"branch": 1, "at": "q = (1/17, 0, 1/7)", "equivalent_wavevectors": 6, "frequency_cm-1": 27, "speed_km_per_s": 3.5, "lifetime_ps": 110, "percent_of_heat": 5.5}, {"branch": 3, "at": "q = (0, 0, 1/7)", "equivalent_wavevectors": 2, "frequency_cm-1": 32, "speed_km_per_s": 6.4, "lifetime_ps": 65, "percent_of_heat": 4.2}, {"branch": 2, "at": "q = (1/17, 0, 1/7)", "equivalent_wavevectors": 6, "frequency_cm-1": 28, "speed_km_per_s": 3.5, "lifetime_ps": 60, "percent_of_heat": 3.2}, {"branch": 3, "at": "q = (1/17, 0, 0)", "equivalent_wavevectors": 6, "frequency_cm-1": 36, "speed_km_per_s": 6.0, "lifetime_ps": 15, "percent_of_heat": 2.8}, {"branch": 3, "at": "q = (0, 1/17, 1/7)", "equivalent_wavevectors": 6, "frequency_cm-1": 48, "speed_km_per_s": 6.0, "lifetime_ps": 14, "percent_of_heat": 2.1}, {"branch": 2, "at": "q = (0, 1/17, 2/7)", "equivalent_wavevectors": 6, "frequency_cm-1": 42, "speed_km_per_s": 3.5, "lifetime_ps": 39, "percent_of_heat": 1.7}, {"branch": 2, "at": "q = (1/17, 1/17, 2/7)", "equivalent_wavevectors": 12, "frequency_cm-1": 50, "speed_km_per_s": 3.3, "lifetime_ps": 20, "percent_of_heat": 1.4}, {"branch": 2, "at": "q = (0, 1/17, 1/7)", "equivalent_wavevectors": 6, "frequency_cm-1": 28, "speed_km_per_s": 3.6, "lifetime_ps": 23, "percent_of_heat": 1.2}], "heat_capacity_weighted_anharmonic_linewidth_percent_of_frequency": 2.4, "cubic_forces_at_classical_thermal_displacements_percent_of_harmonic": 18, "four_phonon_percent_of_heat_carrying_phonons_scattering": 12, "tunnelling_percent_of_conductivity": 6}, "ground_state": {"method": "r²SCAN", "program": "dft", "energy_above_hull_meV_per_atom": 76, "magnetic_order": "none"}, "notes_on_the_results": {"notes": ["The conductivity would be 17% higher without four-phonon scattering, and 1% higher in the relaxation-time approximation.", "Our own correction for the longest sound waves, which phono3py's mesh samples poorly, gives 8% of the conductivity.", "The grains' walls are taken to scatter every phonon. The conductivity in grains includes 0.24 W/(m K) of tunnelling, which was calculated again with the walls' scattering added to the modes' widths. The values by axis within one grain include tunnelling.", "Tunnelling isn't calculated again for the mean values without four-phonon scattering and with one isotope of each element, but is held at 0.24 W/(m K).", "By the fitted force constants, the lowest optical mode at Γ is 106 cm⁻¹, moving the atoms mostly perpendicular to c, with 43% of its kinetic energy on Sr, 38% on S (38% on S1) and 19% on Mg; and the lowest mode of the waves that double the cell, at A, is 55 cm⁻¹, moving the atoms mostly perpendicular to c, with 66% of its kinetic energy on Sr and 27% on S (27% on S2). A mode can be low because its atoms are heavy, so these shares needn't show which atom is held most loosely.", "A separate calculation of its harmonic spectrum, by frozen waves, found no imaginary mode at its own wavevectors."]}, "run_times": {"this_property": ["Drawing of randomly displaced supercells: 1 s on 4 vCPUs (AMD EPYC).", "r²SCAN single point, 116 runs: from 8 s (18 atoms, 18 k-points) to 30 s (30 atoms, 12 k-points) on 4 vCPUs (Intel Xeon), summing to 36 min.", "r²SCAN single point, 12 runs: from 4 s (18 atoms, 48 k-points) to 34 s (30 atoms, 36 k-points) on 16 vCPUs, summing to 2.2 min.", "r²SCAN DFPT permittivity and Born charges with their ground state (6 atoms, 72 k-points, further k-points of its own for the field's response): 14 s on 4 vCPUs (Intel Xeon).", "phono3py and FourPhonon, phonon Boltzmann transport with three-phonon scattering and randomly sampled four-phonon processes, after a fit of force constants to given forces (6 atoms, 2,023 three-phonon q-points): 2.3 min on 16 vCPUs (AMD EPYC).", "Together these used 3.6 vCPU-hours."]}}